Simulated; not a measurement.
{"formula": "Na2CeSbTe4", "space_group": "P2/m", "property": "Bader charges", "method": {"name": "r²SCAN+rVV10, with Bader's analysis of the density", "program": "our DFT code", "known_error": "In our tests on over 100 crystals, our DFT code's and VASP's mean charges of an element differed by 0.01 e in the median, and by about 0.3 e at most, in perchlorates, where our DFT code's match a calculation with all the electrons."}, "notes": ["Sites are numbered by element in the order of the structure's list, and are given only where an element's atoms differ by 0.05 e or more.", "A Bader charge is not an oxidation state: in a salt it's usually smaller, and in an alloy it also counts how the atoms share the space.", "Our own script averages the atoms' charges, and gives any maximum of the density on a bond between two like atoms of a non-metal or metalloid to those atoms.", "The values leave out spin–orbit coupling.", "The remaining notes are on the crystal's structure and ground state.", "r²SCAN leaves the 4f electron of trivalent Ce at the Fermi level, which can make an insulator a metal. A partly filled 4f shell has several states in r²SCAN, and a calculation can end in one that is up to 0.1 eV per atom above the lowest.", "The ground state leaves out spin–orbit coupling, which may narrow or close its gap.", "Beside the open 4f shell of trivalent Ce, Eu or Yb, the gap in r²SCAN+rVV10 usually opens at the 4f levels, and was 4 to 8 times too narrow in our tests on five oxides.", "r²SCAN+rVV10 can choose the wrong magnetic order, or give one to a crystal that really has none."], "caution": "The crystal's structure or ground state is in some doubt; see the notes after the results.", "structure": {"cell": {"a": 7.827, "b": 4.463, "c": 7.84, "beta": 109}, "sites": [["Na", "1a", 0, 0, 0], ["Na", "1e", 0.5, 0.5, 0], ["Ce", "1f", 0, 0.5, 0.5], ["Sb", "1g", 0.5, 0, 0.5], ["Te", "2m", 0.2569, 0, 0.7413], ["Te", "2n", 0.2633, 0.5, 0.264]], "relaxed_in": "r²SCAN+rVV10", "starting_structure": "a calculated one from the Alexandria database"}, "values": {"mean_charges_e": {"Na": 0.85, "Ce": 1.69, "Sb": 0.75, "Te": -1.03}, "charges_of_unlike_sites_e": {"Te1": -1.12, "Te2": -0.95}, "mean_basin_volumes_Å3": {"Na": 10.3, "Ce": 22.7, "Sb": 25.3, "Te": 47.6}}, "ground_state": {"method": "r²SCAN+rVV10", "program": "our DFT code", "energy_above_hull_meV_per_atom": 14, "magnetic_order": "ferromagnetic", "kind_of_order_is_decided_in_this_method": false}, "notes_on_the_results": {"notes": ["The remaining notes are on the crystal's structure and ground state.", "The magnetic order is undecided, since the states that were compared may fill their orbitals differently."]}, "run_times": {"this_property": ["Our DFT code, r²SCAN+rVV10 single point with Bader charges (8 atoms, 144 k-points, spin-polarised): 2.4 min on 16 vCPUs (Intel Xeon)."]}}